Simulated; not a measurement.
{"formula": "Al11O15N", "space_group": "P1", "property": "point defect", "of": {"defect": "interstitial N"}, "method": {"name": "HSE06 supercell at one k-point, with the atoms held where r²SCAN left them after a search in PBEsol, and corrected for its size", "program": "VASP 6.6.1, with our DFT code for the band gap and the permittivities, and pydefect 0.10.1 for the correction"}, "notes": ["Charges from +3 to −3 were calculated, in a supercell of 108 atoms whose images lie 11.1 Å apart. There, at one mean-value k-point, away from Γ, VASP relaxed 35 defect structures with PBEsol, and then, with r²SCAN, the best at each charge that the defect held. A relaxation stops, often at its first step in the second functional, once it is predicted to gain under 4 meV more in the first or 8 meV in the second, and that gain is counted. One that runs out of steps may have up to 50 meV left. The size correction (after Kumagai and Oba) uses a static permittivity of 8.5 to 9.1 by axis.", "The search stops at a charge of +3, though the defect has more electrons to lose. So a level may be missing where the Fermi level is low.", "But for a few atoms, the crystal's cell is nearly 2 copies of a smaller one. The smaller cell's bands and phonon branches are folded into this one's zone, so a gap may be direct, or a state or mode lie at Γ, only by that folding.", "Each charge's spin was chosen at a k-point that splits degenerate levels, and in PBEsol unless another came close there, so a higher one may be the true one. Only its likeliest places were calculated, so a lower one may have been missed. Only the nearest neighbours are listed, so longer bonds may be left out.", "The remaining notes are on the crystal's structure and ground state.", "The gap in r²SCAN is typically 20 to 30% too narrow, by our tests."], "caution": "Some of these results are doubtful; see the notes after them.", "structure": {"cell": {"a": 5.58, "b": 5.642, "c": 7.872, "alpha": 89.85, "beta": 88.84, "gamma": 89.77}, "sites": [["Al", "1a", 0, 0, 0], ["Al", "1a", 0.0009, 0.4875, 0.0002], ["Al", "1a", 0.0145, 0.2455, 0.6168], ["Al", "1a", 0.0311, 0.7396, 0.3555], ["Al", "1a", 0.2668, 0.2421, 0.2382], ["Al", "1a", 0.2721, 0.7498, 0.7372], ["Al", "1a", 0.5007, 0.745, 0.1191], ["Al", "1a", 0.5196, 0.236, 0.8568], ["Al", "1a", 0.5343, 0.002, 0.4844], ["Al", "1a", 0.5328, 0.4884, 0.4743], ["Al", "1a", 0.7596, 0.7499, 0.738], ["O", "1a", 0.0163, 0.9745, 0.7453], ["O", "1a", 0.0171, 0.5157, 0.7461], ["O", "1a", 0.035, 0.4869, 0.2278], ["O", "1a", 0.0365, 0.9951, 0.2283], ["O", "1a", 0.242, 0.7405, 0.978], ["O", "1a", 0.2484, 0.2436, 0.9927], ["O", "1a", 0.2812, 0.2465, 0.4818], ["O", "1a", 0.283, 0.7342, 0.4968], ["O", "1a", 0.497, 0.4889, 0.245], ["O", "1a", 0.4975, 0.9958, 0.2508], ["O", "1a", 0.5161, 0.5079, 0.7297], ["O", "1a", 0.7531, 0.2488, 0.4987], ["O", "1a", 0.7619, 0.7383, 0.4896], ["O", "1a", 0.7754, 0.7425, 0.9853], ["O", "1a", 0.7877, 0.2458, 0.972], ["N", "1a", 0.5149, 0.9737, 0.727]], "relaxed_in": "r²SCAN", "starting_structure": "a calculated one from the Materials Project"}, "values": {"host_band_gap_eV": 5.96, "stable_charges": [3, 2, 1, 0, -1, -3], "further_charges_may_be_stable": true, "transition_levels": [{"charges": "+3/+2", "above_valence_band_eV": 0.44, "below_conduction_band_eV": 5.52}, {"charges": "+2/+1", "above_valence_band_eV": 1.68, "below_conduction_band_eV": 4.28}, {"charges": "+1/0", "above_valence_band_eV": 2.61, "below_conduction_band_eV": 3.35}, {"charges": "0/-1", "above_valence_band_eV": 3.36, "below_conduction_band_eV": 2.59}, {"charges": "-1/-3", "above_valence_band_eV": 4.79, "below_conduction_band_eV": 1.17}]}, "ground_state": {"method": "r²SCAN", "program": "our DFT code", "energy_above_hull_meV_per_atom": 53, "magnetic_order": "none"}, "notes_on_the_results": {"notes": ["VASP then ran HSE06 on seven of the defect's structures and on the perfect cell, with the atoms held. Those are the states that were stable in r²SCAN or might become so, and the hybrid hasn't tested any other charge. The valence-band top is the perfect cell's highest level, moved by r²SCAN's step from its k-point to the true top, and the gap of 6.0 eV is HSE06's by our DFT code.", "As the Fermi level rises through the gap, the defect's charge goes from +3 to +2, then +1, then 0, then −1, then −3. (+3/+2) lies 0.44 eV above the valence-band top and 5.52 eV below the conduction-band bottom. (+2/+1) lies 1.68 eV above the valence-band top and 4.28 eV below the conduction-band bottom. (+1/0) lies 2.61 eV above the valence-band top and 3.35 eV below the conduction-band bottom. (0/−1) lies 3.36 eV above the valence-band top and 2.59 eV below the conduction-band bottom. (−1/−3) lies 4.79 eV above the valence-band top and 1.17 eV below the conduction-band bottom. It takes more than one electron at once (negative U), and there the charge −2 lies 0.45 eV higher.", "Counting from the valence-band top, the study from r²SCAN's energies, in the same gap, has (+3/+2) at 0.64 eV; (+2/+1) at 1.79 eV; (+1/0) at 2.66 eV; (0/−1) at 3.48 eV; (−1/−3) at 4.86 eV.", "At a charge of −3, it has 4 Al at 1.82 to 1.89 Å, and one O atom has moved 1.2 Å away from it. At a charge of −1, it has 1 O at 1.51 Å and 2 Al at 1.81 to 1.84 Å, and one O atom has moved 0.8 Å away from it. At a charge of 0, with one unpaired electron and 63% of the atoms' spin on one N, it has 1 O at 1.37 Å, and one O atom has moved 0.8 Å away from it. At a charge of +1, with two unpaired electrons and 62% of the atoms' spin on one N, it has 1 N at 1.23 Å, and one Al atom has moved 0.9 Å away from it. At a charge of +2, with one unpaired electron and 83% of the atoms' spin on two N, it has 1 N at 1.18 Å, and one Al atom has moved 1.1 Å away from it.", "At a charge of +3, HSE06 leaves a force of 2.6 eV/Å, net of any in the perfect cell, on an atom, so that state might gain up to some tenths of an eV by relaxing.", "In the study in r²SCAN, the last hole at a charge of +3 is bound hardly more deeply, if at all, than one that traps itself in the perfect crystal, which gains 1.19 eV with its self-interaction avoided. So it may belong or pass to the host, and that charge may not be stable. HSE06 often makes so wide a gap too narrow, by a few tenths of an eV or, in the widest, by over 2 eV, so levels may lie further from one edge or both than is given, and one just inside the true gap may be missed."], "on_the_method": {"known_error": "This sort of defect wasn't checked systematically, but donors' levels deeper than 0.1 eV were 0.3 eV from measured ones on average, and anion vacancies' 0.5 eV."}}, "run_times": {"this_property": ["Our DFT code, r²SCAN single point (27 atoms, 36 k-points): 31 s on 4 vCPUs (Intel Xeon Platinum 8375C).", "Our DFT code, HSE06 single point with band energies (27 atoms, 24 k-points, bands at 1 k-point): 1.7 min on 16 vCPUs (AMD EPYC).", "Our DFT code, r²SCAN single point with band energies (27 atoms, 72 k-points, bands at 4 k-points): 13 s on 16 vCPUs (AMD EPYC).", "Our DFT code, r²SCAN DFPT Γ-point phonons, permittivity and Born charges with their ground state (27 atoms, 36 k-points, further k-points of its own for the field's response): 62 s on 16 vCPUs (AMD EPYC).", "pydefect, finite-size charge corrections, 46 runs: 2 to 3 s each on 4 vCPUs, summing to 97 s.", "Its runs, timed or not, include those on the perfect crystal, and the semilocal search for the defect's structures."]}}